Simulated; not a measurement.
{"material": "amorphous SiO₂/largely crystalline HfO₂ with an oxide layer of 75% Ac and 25% Pb", "family": "dipole layers between amorphous silica and largely crystalline hafnia", "design": {"dopant": "Pb", "codopant": "Ac", "share": 75}, "added_cations_1e14_per_cm2": {"Ac": 5.44, "Pb": 1.81}, "method": "Learned potentials made this structure. NEP89 quenched the two films, and PET-MAD relaxed them, and then, with every mass set to 25 u, melted the middle of the stack at 5000 K, held it at 3200 K for 4.5 ps, cooled it to 1400 K in 9 ps and then to 100 K, and relaxed it. r²SCAN at 500 eV (PAW, Γ point, dipole correction) then relaxed it for up to 12 steps, towards 0.12 eV/Å. Atoms tagged 0 stayed where the potentials put them, and those tagged 2 moved as one body. The undoped stacks' and crystalline oxides' values were calculated beforehand in the DFT code, with the same PAW files. A threshold shift is the vacuum step of a blank, which is the same stack with a layer of HfO₂, less this stack's.", "check_against_measurements": "This method missed its check: for six elements, differences between mean shifts were 0.32 V off, where 0.25 was allowed and predicting no change gives 0.44. That supports a large change's direction, and not its size. The other quantities are unchecked. No measured shift was compared for Ac. No measured shift was compared for Pb.", "limits": "There is no silicon channel, gate metal or fixed charge, and the layer was put at the interface by hand. The potentials have no explicit long-range electrostatics. PET-MAD's energies favour large dipoles more than r²SCAN's do, so it probably exaggerates differences between layers. The slab's free faces can set its gap. The melt's height is fixed by an assumed volume for each oxide, which the added thickness mostly repeats.", "note": "This is one small glass. Its step scatters from glass to glass by 0.6 to 1.2 V, depending on the layer, so only the mean of many is a prediction. A state's shares are as the DFT code divides it among the atoms, and another division would give other shares.", "zero_of_the_shifts": "The blank only adds HfO₂ to HfO₂, which should shift nothing, yet its vacuum step lies 0.26 ± 0.05 V from that of the stack with no layer, for an unknown cause. So the zero of these shifts is unsure by about that much, and those from the blank were mostly more negative than the measured ones.", "threshold_shift_of_all_cells_V": {"mean": -0.815, "standard_error": 0.072, "cells": 127, "mean_from_the_stack_with_no_layer": -0.549}, "r2SCAN": {"vacuum_step_hafnia_less_silica_eV": -0.697, "slab_gap_eV": 2.893, "highest_filled_state_shares": {"Si": 0.01, "O": 0.93, "Hf": 0.03, "Ac": 0.04, "Pb": 0.0}, "lowest_empty_state_shares": {"Si": 0.02, "O": 0.4, "Hf": 0.01, "Ac": 0.1, "Pb": 0.47}, "threshold_shift_V": -0.699, "largest_force_left_eV_per_angstrom": 0.222, "dopants": {"Ac": {"effective_coordination_number": 5.46, "oxygen_bond_angstrom": 2.525, "share_of_its_oxygens_on_Si": 0.29, "share_of_its_oxygens_on_Hf": 0.62}, "Pb": {"effective_coordination_number": 2.11, "oxygen_bond_angstrom": 2.163, "share_of_its_oxygens_on_Si": 0.5, "share_of_its_oxygens_on_Hf": 0.25}}, "Si_O_Si_bridges": 44, "oxygens_on_one_Si": 8, "O_O_bonds": 0}, "structure_from_the_learned_potentials": {"cell_angstrom": [10.5, 10.5, 30.0], "elements": "Si O O Si O O O O O O O O O O Si O O O O Si O Si O Si O O O Si O O Si O Si Si O O O O O Si O O Si Si Si Si Si O O O O O O Si Si O O O Si Si Si Si O O O O O O Si Si O O O O Hf O O Hf Hf O O Hf O O O O O Hf Hf O O Hf Hf O O Hf O O O O O Hf O O O Hf Hf Hf O O Hf O O O Hf O O O O O O O O Hf O Hf Hf Hf Hf O O O O O O O O Hf Hf Hf Hf O O O O O Ac O O Ac O Pb O O Ac O O Ac Ac Ac O O Pb", "tags": "1001111100110100100000001010110110011001000101000001100100111100111110012212212222211111122211212111212122211212122211221122112121112212122211111111111111111111111", "positions_angstrom": [[5.807, 5.644, 9.977], [6.033, 1.217, 6.435], [3.886, 8.082, 8.751], [2.078, 2.479, 11.544], [5.147, 2.253, 14.269], [0.545, 6.484, 11.986], [10.12, 0.432, 9.988], [6.836, 4.412, 10.629], [4.447, 2.524, 8.161], [1.002, 2.716, 5.398], [3.179, 2.704, 12.727], [7.812, 2.355, 11.825], [8.086, 0.843, 8.12], [1.582, 7.839, 9.953], [3.244, 1.565, 8.691], [6.092, 9.52, 7.967], [1.288, 3.896, 11.54], [9.304, 9.105, 8.169], [6.905, 5.936, 6.163], [1.547, 9.244, 6.002], [5.449, 5.414, 8.414], [9.769, 4.477, 8.63], [0.288, 3.91, 7.53], [2.596, 6.413, 6.125], [6.611, 0.066, 12.598], [10.462, 9.365, 5.722], [7.912, 9.695, 10.315], [6.982, 0.121, 7.137], [2.71, 7.841, 12.424], [4.64, 5.459, 11.056], [2.14, 1.703, 6.013], [9.242, 4.576, 11.772], [3.791, 7.653, 13.635], [4.805, 9.402, 8.938], [7.857, 9.764, 6.069], [8.994, 3.326, 9.504], [3.342, 8.42, 14.957], [8.753, 5.523, 7.94], [1.642, 5.239, 5.527], [3.767, 1.547, 13.796], [5.622, 3.816, 6.262], [9.032, 7.354, 6.106], [8.516, 5.862, 6.376], [7.851, 1.086, 12.882], [4.952, 2.414, 6.611], [10.493, 0.167, 11.538], [9.152, 8.893, 6.534], [4.192, 6.049, 6.105], [2.104, 0.169, 5.461], [2.278, 7.878, 5.42], [9.487, 4.816, 5.515], [2.788, 2.057, 10.167], [9.264, 0.274, 12.622], [5.515, 5.344, 6.778], [2.284, 7.912, 8.502], [5.086, 9.629, 10.57], [2.138, 6.531, 7.68], [2.01, 1.713, 7.649], [8.83, 10.29, 9.165], [1.39, 7.832, 11.543], [0.235, 5.075, 11.256], [8.205, 3.618, 10.883], [3.814, 0.082, 8.529], [1.738, 9.137, 7.605], [0.134, 5.347, 9.689], [0.506, 9.158, 11.892], [6.65, 7.002, 10.065], [4.026, 0.258, 12.804], [5.201, 9.839, 12.175], [0.465, 4.179, 5.94], [3.65, 2.209, 5.663], [5.162, 8.379, 12.964], [7.275, 10.137, 24.536], [2.027, 3.126, 24.553], [7.489, 8.465, 20.466], [2.027, 10.13, 24.541], [4.47, 6.623, 24.602], [1.973, 8.148, 20.443], [5.899, 3.126, 23.062], [9.714, 3.13, 24.599], [7.274, 3.133, 24.529], [0.654, 10.131, 23.069], [9.716, 6.633, 24.593], [4.022, 6.089, 14.033], [4.419, 6.853, 17.211], [6.282, 10.163, 20.956], [6.461, 1.698, 18.609], [4.906, 3.0, 19.1], [7.6, 5.127, 20.198], [2.026, 6.633, 24.552], [4.47, 3.121, 24.597], [0.656, 3.132, 23.078], [1.88, 4.899, 20.5], [8.451, 3.19, 20.097], [10.039, 4.881, 22.784], [10.448, 10.188, 18.863], [2.063, 8.378, 22.59], [1.248, 10.139, 20.745], [6.522, 8.071, 18.71], [3.275, 6.394, 20.368], [7.311, 8.38, 22.584], [10.304, 6.588, 17.784], [10.038, 8.382, 22.778], [1.115, 5.008, 18.624], [2.066, 4.883, 22.596], [8.569, 8.381, 24.166], [3.319, 1.373, 24.175], [7.338, 1.408, 20.44], [0.828, 6.586, 21.018], [7.313, 4.888, 22.58], [2.178, 1.63, 20.49], [4.47, 10.123, 24.6], [8.634, 5.364, 18.361], [9.716, 10.131, 24.592], [8.566, 1.381, 24.163], [7.31, 1.382, 22.578], [3.557, 1.279, 19.08], [6.088, 6.761, 20.921], [10.038, 1.384, 22.779], [4.783, 1.374, 22.778], [0.458, 8.234, 19.041], [10.302, 5.165, 16.235], [4.788, 4.877, 22.787], [3.318, 8.373, 24.175], [5.965, 2.882, 20.914], [4.863, 6.909, 19.232], [8.566, 4.881, 24.167], [3.044, 8.578, 16.957], [5.9, 10.127, 23.067], [0.848, 3.14, 20.954], [1.398, 2.836, 16.685], [8.609, 6.823, 20.478], [2.063, 1.386, 22.59], [4.786, 8.375, 22.784], [7.312, 9.415, 15.587], [7.276, 6.632, 24.546], [1.465, 10.028, 17.137], [0.657, 6.632, 23.075], [5.905, 6.627, 23.072], [3.322, 4.874, 24.18], [2.65, 1.32, 17.124], [0.938, 1.453, 18.915], [7.215, 5.439, 14.572], [3.41, 8.519, 19.049], [5.775, 4.958, 19.025], [4.127, 3.017, 17.185], [9.644, 9.903, 15.459], [1.066, 1.291, 11.988], [1.615, 7.089, 16.869], [2.543, 4.906, 16.378], [2.788, 1.269, 15.007], [7.887, 7.917, 11.495], [9.243, 7.899, 16.732], [4.178, 10.311, 16.822], [5.418, 4.475, 13.052], [7.979, 1.533, 14.417], [3.305, 3.459, 20.279], [9.889, 3.18, 18.042], [6.181, 0.912, 16.258], [6.895, 7.242, 16.371], [9.33, 0.595, 17.384], [8.75, 10.179, 20.002], [9.118, 4.358, 14.535]]}, "structure_after_r2SCAN": {"cell_angstrom": [10.5, 10.5, 30.0], "elements": "Si O O Si O O O O O O O O O O Si O O O O Si O Si O Si O O O Si O O Si O Si Si O O O O O Si O O Si Si Si Si Si O O O O O O Si Si O O O Si Si Si Si O O O O O O Si Si O O O O Hf O O Hf Hf O O Hf O O O O O Hf Hf O O Hf Hf O O Hf O O O O O Hf O O O Hf Hf Hf O O Hf O O O Hf O O O O O O O O Hf O Hf Hf Hf Hf O O O O O O O O Hf Hf Hf Hf O O O O O Ac O O Ac O Pb O O Ac O O Ac Ac Ac O O Pb", "tags": "1001111100110100100000001010110110011001000101000001100100111100111110012212212222211111122211212111212122211212122211221122112121112212122211111111111111111111111", "positions_angstrom": [[5.759, 5.72, 9.974], [6.033, 1.217, 6.435], [3.886, 8.082, 8.751], [2.076, 2.559, 11.5], [5.11, 2.198, 14.219], [0.533, 6.564, 11.958], [10.145, 0.452, 9.926], [6.876, 4.577, 10.607], [4.447, 2.524, 8.161], [1.002, 2.716, 5.398], [3.239, 2.788, 12.6], [7.737, 2.463, 11.766], [8.086, 0.843, 8.12], [1.489, 7.888, 9.89], [3.244, 1.565, 8.691], [6.092, 9.52, 7.967], [1.314, 3.986, 11.491], [9.304, 9.105, 8.169], [6.905, 5.936, 6.163], [1.547, 9.244, 6.002], [5.449, 5.414, 8.414], [9.769, 4.477, 8.63], [0.288, 3.91, 7.53], [2.596, 6.413, 6.125], [6.571, 0.19, 12.495], [10.462, 9.365, 5.722], [7.931, 9.705, 10.31], [6.982, 0.121, 7.137], [2.782, 7.878, 12.196], [4.585, 5.465, 11.01], [2.14, 1.703, 6.013], [9.263, 4.645, 11.728], [3.756, 7.763, 13.502], [4.805, 9.402, 8.938], [7.857, 9.764, 6.069], [8.982, 3.346, 9.497], [3.087, 8.561, 14.709], [8.753, 5.523, 7.94], [1.642, 5.239, 5.527], [3.71, 1.598, 13.696], [5.622, 3.816, 6.262], [9.032, 7.354, 6.106], [8.516, 5.862, 6.376], [7.819, 1.184, 12.805], [4.952, 2.414, 6.611], [10.496, 0.24, 11.489], [9.152, 8.893, 6.534], [4.192, 6.049, 6.105], [2.104, 0.169, 5.461], [2.278, 7.878, 5.42], [9.487, 4.816, 5.515], [2.756, 2.082, 10.126], [9.221, 0.365, 12.498], [5.515, 5.344, 6.778], [2.284, 7.912, 8.502], [5.097, 9.667, 10.536], [2.138, 6.531, 7.68], [2.01, 1.713, 7.649], [8.839, 10.296, 9.16], [1.374, 7.906, 11.484], [0.249, 5.149, 11.219], [8.192, 3.718, 10.862], [3.814, 0.082, 8.529], [1.738, 9.137, 7.605], [0.134, 5.389, 9.649], [0.529, 9.244, 11.884], [6.515, 7.135, 10.043], [3.941, 0.315, 12.687], [5.172, 9.94, 12.128], [0.465, 4.179, 5.94], [3.65, 2.209, 5.663], [5.155, 8.494, 12.927], [7.344, 10.606, 24.177], [2.096, 3.594, 24.194], [7.533, 8.96, 20.063], [2.096, 10.599, 24.182], [4.539, 7.092, 24.244], [2.014, 8.627, 20.125], [5.968, 3.595, 22.703], [9.783, 3.598, 24.24], [7.343, 3.602, 24.171], [0.723, 10.6, 22.711], [9.785, 7.102, 24.234], [3.999, 6.227, 13.957], [4.425, 7.342, 16.925], [6.306, 10.628, 20.602], [6.507, 2.204, 18.258], [4.896, 3.45, 18.692], [7.564, 5.554, 19.773], [2.096, 7.102, 24.193], [4.54, 3.589, 24.238], [0.725, 3.601, 22.72], [1.909, 5.335, 20.157], [8.474, 3.667, 19.798], [10.109, 5.349, 22.425], [10.474, 10.667, 18.531], [2.132, 8.847, 22.231], [1.291, 10.642, 20.446], [6.48, 8.658, 18.374], [3.291, 6.846, 19.994], [7.38, 8.849, 22.226], [10.18, 7.063, 17.858], [10.107, 8.851, 22.419], [0.961, 5.363, 18.382], [2.135, 5.352, 22.238], [8.638, 8.85, 23.808], [3.388, 1.842, 23.816], [7.351, 1.894, 20.091], [0.864, 7.033, 20.67], [7.382, 5.357, 22.222], [2.235, 2.086, 20.138], [4.539, 10.592, 24.241], [8.438, 5.687, 17.912], [9.785, 10.6, 24.234], [8.635, 1.85, 23.805], [7.379, 1.85, 22.219], [3.634, 1.72, 18.755], [6.215, 7.224, 20.552], [10.108, 1.853, 22.421], [4.852, 1.843, 22.419], [0.433, 8.759, 18.893], [10.21, 5.758, 15.972], [4.857, 5.346, 22.428], [3.388, 8.842, 23.816], [5.983, 3.376, 20.555], [4.877, 7.43, 18.895], [8.635, 5.349, 23.808], [2.992, 8.992, 16.702], [5.97, 10.595, 22.708], [0.906, 3.579, 20.633], [1.31, 3.265, 16.269], [8.721, 7.308, 19.725], [2.132, 1.854, 22.231], [4.856, 8.843, 22.426], [7.408, 9.458, 15.202], [7.345, 7.101, 24.187], [1.398, 10.419, 16.89], [0.726, 7.1, 22.716], [5.974, 7.096, 22.713], [3.391, 5.343, 23.821], [2.591, 1.793, 16.799], [1.02, 1.919, 18.539], [7.245, 5.526, 14.329], [3.458, 9.029, 18.775], [5.776, 5.446, 18.647], [3.975, 3.517, 16.877], [9.745, 10.112, 15.217], [1.036, 1.393, 11.939], [1.527, 7.552, 16.909], [2.359, 5.448, 16.085], [2.535, 1.44, 14.734], [7.762, 7.96, 11.533], [9.225, 8.362, 16.758], [4.074, 10.71, 16.468], [5.38, 4.48, 13.04], [8.005, 1.657, 14.314], [3.34, 3.929, 19.907], [9.837, 3.569, 17.69], [6.328, 0.894, 16.138], [7.03, 7.318, 16.155], [9.296, 0.999, 17.075], [8.745, 10.681, 19.676], [9.198, 4.585, 14.422]]}, "run_times": ["melt and quench of 2 cells with the learned potential PET-MAD, 64 runs (163 atoms): 2,033 to 6,212 s each on 4 vCPUs (AMD EPYC, Intel Xeon).", "r²SCAN relaxation, 128 runs (163 atoms): 341 to 1,994 s each on 16 vCPUs (AMD EPYC, Intel Xeon).", "HSE06 single point, 4 runs (163 atoms): 802 to 1,280 s each on 16 vCPUs (AMD EPYC, Intel Xeon)."]}